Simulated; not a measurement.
{"formula": "La2EuSi2", "space_group": "P4/mbm", "property": "Mössbauer parameters", "of": {"nucleus": "151Eu"}, "method": {"name": "r²SCAN", "program": "dft", "known_error": "In our tests its isomer shifts missed 26 measured ones by 1.3 mm/s on average, of a range of 14."}, "notes": ["The parameters are for atoms at rest. Velocities are for the γ ray of 21.54 keV. The coupling is eQVzz, for the ground level's tabulated quadrupole moment Q of +903 mb (Stone, IAEA, INDC(NDS)-0833, 2021).", "The isomer shift is against EuF₃, from the density at the nucleus by a straight line that is fitted to the measured shifts of 26 sites. It spreads the shifts of Eu(II) about half as widely again as they are measured. For Eu(III) it has held only in oxides and a fluoride. Beside Cl and Br, r²SCAN left that ion partly divalent, and its shift 4 mm/s too low. We haven't compared this nucleus's calculated couplings with measured ones.", "Spin–orbit coupling is left out, which can move the gradients at and beside Eu. In our tests it moved some heavy elements' by next to nothing, and Bi's in Bi₂Se₃ by over half.", "The gradients are those of the magnetic state, whose order, uneven filling of the orbitals or slight distortion can give a site a gradient or an asymmetry that the structure's symmetry forbids.", "In a metal, Eu that is really trivalent or of intermediate valence can come out too nearly divalent, with a shift that is several mm/s too low.", "The remaining notes are on the crystal's structure and ground state.", "r²SCAN puts Eu's filled 4f levels too high, which narrows the gap of a compound of divalent Eu or closes it, and its volume can be 5% too small.", "r²SCAN can choose the wrong magnetic order in a metal."], "values": {"sites": {"Eu": {"isomer_shift_mm_per_s": -5.4, "quadrupole_coupling_mm_per_s": 13.34, "Vzz_1e21_V_per_m2": 10.6, "asymmetry": 0, "Vzz_axis": "along c"}}}, "structure": {"cell": {"a": 7.899, "c": 4.52}, "sites": [["La", "4g", 0.1773, 0.6773, 0], ["Eu", "2b", 0, 0, 0.5], ["Si", "4h", 0.392, 0.892, 0.5]], "relaxed_in": "r²SCAN", "starting_structure": "a guess, made by putting other elements into another crystal's structure, and relaxing or resizing it with learned potentials"}, "ground_state": {"method": "r²SCAN", "program": "dft", "energy_above_hull_meV_per_atom": 0, "magnetic_order": "antiferromagnetic"}, "notes_on_the_results": {"notes": ["No hyperfine field is given, since in our tests at Eu and Gd its contact part was 3 to 8 times the whole measured field."]}, "run_times": {"this_property": ["r²SCAN single point with electric field gradients, 2 runs (10 atoms, spin-polarised): 79 s (648 k-points) and 3.7 min (1,408 k-points) on 16 vCPUs (Intel Xeon)."]}}